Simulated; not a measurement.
{"formula": "Cs2NpI4Cl2", "space_group": "C2/m", "property": "effective masses", "method": {"name": "r²SCAN+rVV10 without spin–orbit coupling or phonons, as the bare bands' conductivity masses, averaged over each edge's carriers at 300 K", "program": "The DFT code and BoltzTraP2 26.3.1", "known_error": "We have no test on magnets or on bands as narrow as its electrons', whose masses depend strongly on the functional, and whose real carriers often hop as small polarons."}, "notes": ["A carrier's mass is the harmonic mean over directions.", "The distance to the next band is the least at one k-point, among the states within 0.1 eV of the edge.", "The masses are averaged over magnetic domains.", "The moments are held in their order, which a real crystal may have lost at 300 K. Another order, even of nearly the same energy, can halve or double a heavy mass.", "Values are capped at 50 mₑ. A heavier mass is only rough, and the interpolation's noise can make it far too light.", "In reality an actinide's 5f bands are much changed by spin–orbit coupling and by correlation, which are left out, so the figures for any edge that is made of them are only a rough guide.", "The remaining notes are on the crystal's structure and ground state.", "A partly filled 5f shell has several states in r²SCAN, and a calculation can end in one that is up to 0.1 eV per atom above the lowest, with another gap and another ranking of the magnetic orders.", "The ground state's moments on neptunium are the spins alone, without the orbital moments that spin–orbit coupling brings. The real moments on neptunium, and their order, may be quite different, or they may vanish.", "r²SCAN puts the filled 5f levels of neptunium too high and the empty ones too low, so the real gap may be much wider than r²SCAN's, as it was by 1.5 to 2 eV in our tests of three dioxides.", "r²SCAN+rVV10 can choose the wrong magnetic order, or give one to a crystal that really has none."], "caution": "Some of these results are doubtful; see the notes after them.", "values": {"electron_mass_mₑ": 20, "electron_masses_by_direction_mₑ": {"along a": 9.9, "along b": 21, "normal to the ab plane": "over 50"}, "electron_density_of_states_mass_mₑ": 11, "effective_density_of_conduction_states_at_300_K_per_cm3": 9e+20, "distance_to_the_next_conduction_band_of_its_spin_eV": 0.0, "hole_mass_mₑ": 2.5, "hole_masses_by_direction_mₑ": {"at 14° from [101]": 1.6, "along b": 3.0, "at 23° from [10−1]": 4.0}, "hole_density_of_states_mass_mₑ": 2.1, "effective_density_of_valence_states_at_300_K_per_cm3": 7.8e+19, "distance_to_the_next_valence_band_of_its_spin_eV": 0.04}, "structure": {"cell": {"a": 13.408, "b": 8.331, "c": 6.682, "beta": 97.92}, "sites": [["Cs", "4i", 0.3416, 0, 0.7043], ["Np", "2a", 0, 0, 0], ["I", "8j", 0.1033, 0.2559, 0.7866], ["Cl", "4i", 0.1492, 0, 0.2865]], "relaxed_in": "r²SCAN+rVV10", "starting_structure": "a calculated one from the Alexandria database"}, "ground_state": {"method": "r²SCAN+rVV10", "program": "dft", "energy_above_hull_meV_per_atom": 17, "magnetic_order": "antiferromagnetic"}, "notes_on_the_results": {"notes": ["Electrons: 9.93 mₑ along a, 21.1 along b and 180 normal to the ab plane, with a harmonic mean of 19.5. Their density-of-states mass, with all bands and valleys, is 10.9 mₑ. At the edge's own wavevector, the next band of its spin lies 0.07 eV higher. Among the states within 0.1 eV of the edge, that vertical distance falls to zero.", "The gap of these bands, 1.42 eV, is well under HSE06's, 2.40, so their edges may be other states than the real ones, or have other shapes.", "The magnetic cell is twice as large as the crystal's primitive cell. That folds the bands, so the next band can be the same one, brought from another wavevector."]}, "run_times": {"this_property": ["r²SCAN+rVV10 single point with band energies, 5 runs (18 atoms, 72 k-points, spin-polarised): from 2.4 min (bands at 7 k-points) to 13 min (bands at 293 k-points) on 16 vCPUs, summing to 40 min.", "BoltzTraP2, band interpolation and Boltzmann transport (18 atoms, 20 bands, 306 irreducible k-points): 8 s on 4 vCPUs (Intel Xeon).", "Together these used 11 vCPU-hours."]}}